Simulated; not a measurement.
{"formula": "CaBiF6", "space_group": "C2/m", "property": "relaxed structure and formation energy", "method": {"name": "r²SCAN+rVV10", "program": "dft", "known_error": "On layered crystals in our tests, it missed measured formation enthalpies by 0.08 eV per atom and volumes by 1.9% on average; but in 131 F-rich crystals, r²SCAN+rVV10, mostly without a U, made every volume smaller than the measured one, by 6% on average. Its competing phases and elements may have used any of our builds. Put on one zero, their energies agreed within 0.13 meV per atom in nine of ten, but about one magnetic run in fifty ended in another state."}, "notes": ["A learned potential took the relaxation's first steps, and DFT finished it. No distortion of lower symmetry was looked for, except any that an order of spins or orbitals brings, so the crystal may be unstable against one.", "The values with spin–orbit coupling rest on a further run, with no atom moved and the spins started along c. All the others leave it out. In our tests on four compounds of Pb, formation energies lay 0.12 eV per atom below measured enthalpies on average without the coupling, and 0.03 below with it.", "Without spin–orbit coupling, which lowers free atoms of Tl, Pb, Bi and Po, the cohesive energy is too high.", "A label such as F1 counts that element's sites, in the structure's order.", "The formation energy is relative to fcc Ca, rhombohedral Bi and F₂ molecules.", "Its gap is called direct or indirect in the zone of the magnetic cell, which is twice as large as the crystal's primitive cell and folds its bands.", "r²SCAN+rVV10 can choose the wrong magnetic order, or give one to a crystal that really has none."], "caution": "Some of these results are doubtful; see the notes after them.", "values": {"formation_energy_eV_per_atom": -2.9, "energy_above_hull_meV_per_atom": 146, "cohesive_energy_eV_per_atom": 4.16, "band_gap_eV": 0.48, "gap_is_direct": false, "least_direct_gap_eV": 0.69, "density_g_per_cm3": 4.82, "volume_Å3_per_atom": 15.63, "magnetic_order": "antiferromagnetic", "kind_of_order_is_decided_in_this_method": true, "net_moment_μB_per_formula_unit": 0.0, "formation_energy_with_spin_orbit_eV_per_atom": -2.83, "band_gap_with_spin_orbit_eV": 0.48, "dimensions_of_bonding": 2, "is_polar": false, "nearest_neighbours_Å": {"Bi–F": 2.12, "Ca–F": 2.2}, "neighbours": {"Ca": "6 F (2 at 2.20 and 4 at 2.32 Å) [CaF₆ octahedron, angles 71 to 109°]", "Bi": "6 F (2 at 2.12 and 4 at 2.15 Å) [BiF₆ octahedron, angles 78 to 102°]", "F1": "1 Bi at 2.12 Å and 1 Ca at 2.20 Å", "F2": "1 Bi at 2.15 Å and 1 Ca at 2.32 Å"}, "shortest_distances_of_other_pairs_Å": {"Ca–Bi": 3.55}, "lowest_mixture_of_other_formulas": [{"formula": "CaBiF7", "space_group": "P2_12_12", "share_of_atoms": 0.562, "formation_energy_eV_per_atom": -2.8, "structure_is_from": "our own calculations"}, {"formula": "BiF3", "space_group": "Pnma", "share_of_atoms": 0.25, "formation_energy_eV_per_atom": -2.671, "structure_is_from": "the Materials Project"}, {"formula": "CaF2", "space_group": "Fm-3m", "share_of_atoms": 0.188, "formation_energy_eV_per_atom": -4.289, "structure_is_from": "the Materials Project"}], "energy_above_that_mixture_meV_per_atom": 146}, "structure": {"cell": {"a": 5.581, "b": 8.198, "c": 5.567, "beta": 100.94}, "sites": [["Ca", "2a", 0, 0, 0], ["Bi", "2d", 0, 0.5, 0.5], ["F", "4i", 0.225, 0, 0.7152], ["F", "8j", 0.2173, 0.3359, 0.7519]], "relaxed_in": "r²SCAN+rVV10", "before_relaxation": {"source": "a calculated one from the Alexandria database", "space_group": "C2/m", "cell": {"a": 5.7, "b": 8.687, "c": 5.665, "beta": 101.38}, "sites": [["Ca", "2a", 0, 0, 0], ["Bi", "2d", 0, 0.5, 0.5], ["F", "4i", 0.2451, 0, 0.7363], ["F", "8j", 0.2278, 0.3427, 0.7429]]}}, "notes_on_the_results": {"notes": ["The hull is built from a list of measured and predicted phases of these elements, in the same method. Most of those were relaxed by a learned potential and then loosely by DFT, which in a few left the potential's cell as it was. Unlike the crystal, the competing phases and elements weren't searched for opposed orders of spins that no one atom holds, which could lower some of them.", "Through its 6 F, Ca shares edges with 2 Bi, and corners with 2 Bi. Through its 6 F, Bi shares edges with 2 Ca, and corners with 2 Ca.", "The strongest bonds, judged by their lengths, form layers, and the shortest contact between those is F–F at 2.76 Å.", "Another structure of this formula, one from the Materials Project in space group R-3, lies 37 meV per atom below the crystal. That structure has a formation energy of −2.937 eV per atom and 16.2 Å³ per atom, and is listed with 8 atoms in its primitive cell. On its own mesh of k-points, that structure's gap is 0.3 eV in r²SCAN+rVV10 (a full calculation may find another magnetic order, and a gap that differs by about 1 eV).", "Each spin is spread over several atoms or lies between them. The spin density's absolute value adds up to 1.06 μB per formula unit, and the moments within atomic spheres, without their signs, to 0.83. The state that counts as parallel spins has a net moment of 1.00 μB per formula unit.", "Spin–orbit coupling changes the gap by at most a third, and on average narrows the direct gaps by under a third of the least one, so the bands are taken not to be inverted by it.", "In r²SCAN+rVV10, a gap as narrow as this crystal's is often half the real one, or less.", "By the formula's charges, its Bi has a partly filled s shell, so in the real crystal those ions may split into two valences, and have no moments. In our tests the lowest forms of BaBiO₃, SrBiO₃ and BiO₂ had two Bi sites and no moments.", "In a separate calculation of its elastic constants at 0 K, a strain lowered the structure's energy, so it came out mechanically unstable. These values are for it undistorted. That separate calculation had parallel spins, on the nearly identical structure to which they relax."]}, "run_times": {"relaxation_and_ground_state": ["The learned potential PET-MAD, first guess at the structure, which DFT may not use (8 atoms): 14 s on 4 vCPUs (AMD EPYC).", "r²SCAN+rVV10 single point, 6 runs (8 atoms): from 8 s (144 k-points, light settings) to 14 s (180 k-points, spin-polarised, light settings) on 4 vCPUs (AMD EPYC), summing to 71 s.", "r²SCAN+rVV10 single point, 5 runs (spin-polarised, light settings): from 7 s (16 atoms, 98 k-points) to 9 s (16 atoms, 90 k-points) on 16 vCPUs, summing to 40 s.", "r²SCAN+rVV10 relaxation, 3 runs (8 atoms): from 25 s (360 k-points, spin-polarised, 9 steps) to 28 s (720 k-points, 8 steps) on 16 vCPUs (AMD EPYC), summing to 78 s.", "r²SCAN+rVV10 single point, 15 runs (spin-polarised): from 12 s (16 atoms, 72 k-points, light settings) to 2.6 min (16 atoms, 360 k-points) on 4 vCPUs (Intel Xeon), summing to 12 min.", "r²SCAN+rVV10 single point, 2 runs (16 atoms, 450 k-points, spin-polarised): 41 to 74 s each on 16 vCPUs (Intel Xeon).", "r²SCAN+rVV10 relaxation (16 atoms, 360 k-points, spin-polarised, 3 steps): 64 s on 16 vCPUs (Intel Xeon).", "r²SCAN+rVV10 single point with band energies (16 atoms, 360 k-points, bands at 141 k-points, spin-polarised): 66 s on 16 vCPUs (Intel Xeon).", "r²SCAN+rVV10 single point with band energies, 2 runs (16 atoms, spin-polarised): 64 s (60 k-points, bands at 12 k-points) and 2.6 min (360 k-points, bands at 33 k-points) on 4 vCPUs (Intel Xeon).", "r²SCAN+rVV10+SOC single point with band energies (16 atoms, 60 k-points, bands at 12 k-points): 7.2 min on 4 vCPUs (Intel Xeon).", "r²SCAN+rVV10+SOC single point with band energies (16 atoms, 60 k-points, with a search for the band edges over many further k-points): 11 min on 16 vCPUs (Intel Xeon).", "Together these used 6.3 vCPU-hours."]}}